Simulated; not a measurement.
{"formula": "SnNb4Se8", "space_group": "C2/m", "property": "Mössbauer parameters", "of": {"nucleus": "119Sn"}, "method": {"name": "r²SCAN+rVV10", "program": "dft", "known_error": "In our tests its isomer shifts missed 27 measured ones by 0.12 mm/s on average, and its splittings were typically a quarter off, and too large for tin(II)."}, "notes": ["The parameters are for atoms at rest. Velocities are for the γ ray of 23.87 keV. The splitting has the sign of eQVzz, for the excited level's tabulated quadrupole moment Q of −132 mb (Stone, IAEA, INDC(NDS)-0833, 2021).", "The isomer shift is against CaSnO₃ or SnO₂, from the density at the nucleus by a straight line that is fitted to the measured shifts of 27 sites. How well it ranks similar crystals hasn't been tested.", "Spin–orbit coupling is left out, which can move the gradients at and beside Sn. In our tests it moved some heavy elements' by next to nothing, and Bi's in Bi₂Se₃ by over half."], "values": {"sites": {"Sn": {"isomer_shift_mm_per_s": 3.71, "quadrupole_splitting_mm_per_s": -0.15, "Vzz_1e21_V_per_m2": 1.72, "asymmetry": 0.45, "Vzz_axis": "at 74° to its shortest bond (to Se)"}}}, "structure": {"cell": {"a": 28.335, "b": 3.503, "c": 6.035, "beta": 102.27}, "sites": [["Sn", "2a", 0, 0, 0], ["Nb", "4i", 0.137, 0, 0.1265], ["Nb", "4i", 0.3631, 0, 0.3518], ["Se", "4i", 0.0752, 0, 0.7363], ["Se", "4i", 0.1969, 0, 0.8632], ["Se", "4i", 0.3053, 0, 0.6369], ["Se", "4i", 0.4221, 0, 0.7505]], "relaxed_in": "r²SCAN+rVV10", "starting_structure": "a calculated one, made by putting other elements into a structure from the Materials Project or the Crystallography Open Database and relaxing it with the learned potential PET-OMat"}, "ground_state": {"method": "r²SCAN+rVV10", "program": "dft", "energy_above_hull_meV_per_atom": 24, "magnetic_order": "none"}, "notes_on_the_results": {"notes": ["At Sn, a coarser mesh of k-points changes the quadrupole splitting by 0.01 mm/s.", "By Löwdin's projections, Sn's valence shell holds 1.86 s and 1.73 p electrons, of which the p orbital along the axis of Vzz holds 0.57 electrons, and the two across it 0.58 each on average. These counts move charge from anions to cations, so they compare only between sites with like neighbours, and to about 0.03 electron. In our tests an imbalance of under 0.2 electron followed the gradient poorly. In a few test crystals an s electron was worth about +3.6 mm/s of shift, and a p electron −0.4."]}, "run_times": {"this_property": ["r²SCAN+rVV10 single point with electric field gradients, 2 runs (13 atoms): 22 s (320 k-points) and 31 s (648 k-points) on 16 vCPUs (AMD EPYC).", "r²SCAN+rVV10 single point (13 atoms, 320 k-points): 28 s on 16 vCPUs (AMD EPYC).", "Together these used 22 vCPU-minutes."]}}